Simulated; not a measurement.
{"formula": "YMg3Ru", "space_group": "P2_1/m", "property": "Bader charges", "method": {"name": "r²SCAN, with Bader's analysis of the density", "program": "our DFT code", "known_error": "In our tests on over 100 crystals, our DFT code's and VASP's mean charges of an element differed by 0.01 e in the median, and by about 0.3 e at most, in perchlorates, where our DFT code's match a calculation with all the electrons."}, "notes": ["Sites are numbered by element in the order of the structure's list, and are given only where an element's atoms differ by 0.05 e or more.", "A Bader charge is not an oxidation state: in a salt it's usually smaller, and in an alloy it also counts how the atoms share the space.", "Our own script averages the atoms' charges, and gives any maximum of the density on a bond between two like atoms of a non-metal or metalloid to those atoms.", "Electrons between the atoms, as in an electride, count as an atom's unless the density has a maximum there."], "structure": {"cell": {"a": 5.265, "b": 5.914, "c": 7.302, "beta": 105.08}, "sites": [["Y", "2e", 0.1057, 0.25, 0.4143], ["Mg", "2e", 0.0047, 0.25, 0.8843], ["Mg", "4f", 0.4877, 0.5032, 0.7904], ["Ru", "2e", 0.6563, 0.25, 0.5328]], "relaxed_in": "r²SCAN", "starting_structure": "a calculated one from the Alexandria database"}, "values": {"mean_charges_e": {"Y": 1.44, "Mg": 0.8, "Ru": -3.84}, "charges_of_unlike_sites_e": {"Mg1": 0.46, "Mg2": 0.97}, "mean_basin_volumes_Å3": {"Y": 17.8, "Mg": 15.3, "Ru": 46.2}}, "ground_state": {"method": "r²SCAN", "program": "our DFT code", "energy_above_hull_meV_per_atom": 39, "magnetic_order": "none"}, "run_times": {"this_property": ["Our DFT code, r²SCAN single point with Bader charges (10 atoms, 420 k-points): 14 s on 16 vCPUs (AMD EPYC)."]}}